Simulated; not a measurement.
{"fragment": "CCC(C)CCHCO", "formula": "C7HO", "face": "Ru(10-11)", "about": "Part of a network of reactions for the thermal atomic layer deposition of Ru on itself. The slab was cut from the crystal at rev-vdW-DF2's lattice (a = 2.711, c = 4.276 Å), and is 6.5 Å thick, with its lowest 50% of atoms held. In rev-vdW-DF2 its surface energy is 10% above that of the lowest face that was tried, (0001). In rev-vdW-DF2's tests of this slab with Cl, CO and an adatom, a finer k-mesh than the energies' moved an energy of adsorption by up to 0.02 eV (1.0%), a wider cell (where the site was the same) by 0.008 eV (0.4%), and more held layers by 0.09 eV (4.8%), where the percentages are of those energies' mean size.", "method": "Plane-wave PAW DFT. rev-vdW-DF2 made the structures and vibrations, from starts that learned potentials proposed, and r²SCAN+rVV10, optB88-vdW and RPBE are single points on those structures. optB88-vdW is close kin to rev-vdW-DF2, so their agreement shows little, and RPBE has no dispersion, so it binds large fragments too weakly. A star marks what is adsorbed. Each fragment is alone in its cell on a clean face, where a film that grows is crowded and rough. Energies are electronic, with no zero-point energy unless they say so. The slab is Ru56, with its lowest 28 atoms held, in a cell of 0.93 nm² by 22.5 Å, with a dipole correction. Its k-mesh is 2×2 shifted for structures and 3×3 for energies, which are extrapolated from a Gaussian smearing of 0.2 eV. Each energy had a search for lower electronic states. rev-vdW-DF2's also tested for a magnet, and the other methods have spin only where it found one. Free molecules and solids were relaxed in rev-vdW-DF2 too, in cells and meshes of their own, and each method has one cutoff for them and the slab. Atoms count as bonded within 1.22 times the sum of their covalent radii plus 0.1 Å, and hollows of different stacking aren't told apart. Wavenumbers are with the slab held still, so by the reduced mass the stretch of a bond to one of its atoms is too low, by up to about half where that atom is much the lighter.", "search": "The learned potential PET-MAD relaxed 112 starts, which were made by docking it at random sites. It then tried 96 changes to the lowest. Another learned potential relaxed 144 more starts. DFT relaxed 5 of the proposed structures.", "known_errors": ["Against 9 binding energies of H, O and small molecules on Ru, Rh and Ir, derived from measurements, the mean absolute error was 0.33 eV (29% of the mean size) in rev-vdW-DF2, 0.49 (43%) in r²SCAN+rVV10, 0.33 (29%) in optB88-vdW and 0.29 (25%) in RPBE. In rev-vdW-DF2, all of them were too strong. RPBE's error is mostly that of NH₃ and two alkanes, which it binds too weakly or not at all. In rev-vdW-DF2, 7 differences between them of over 0.2 eV (0.61 on average) were 25% off, and 100% had the right sign. So rev-vdW-DF2 missed our pass mark (0.2 eV and 25%, with differences under 50% off and 85% right in sign). Trends between faces are barely tested. No measured case had a halogen, a precursor or a large ligand, or was on Mo or a compound.", "A random 75 early fragments were searched again, about three times as hard and from another seed. In rev-vdW-DF2 that found a state over 0.1 eV lower (3% of a mean formation energy) in 6 of them, by at most 0.8 eV. The larger ones among them had had about 50 to 65 starts on PET-MAD, where later ones have 112."], "first_starts_that_became_something_else_on_PET-MAD": {"cyclo[C(C)C(C)C(O)CHC]*": 3, "CCCC(C)CHCO*": 3, "cyclo[C(CC)CC(O)CHC]*": 2, "cyclo[C(C(C)(CC))C(O)CH]*": 2, "others": 9}, "formation_energy_eV": {"reaction": "7 CH4(g) + H2O(g) → CCC(C)CCHCO* + 14.5 H2(g)", "rev-vdW-DF2": 8.4, "r²SCAN+rVV10": 9.31, "optB88-vdW": 8.68, "RPBE": 11.29, "range": "2.89 eV, 31% of their mean size (0.91 eV without RPBE)", "signs": "agree"}, "in_rev-vdW-DF2": {"bonded": "C to 3 Ru (×2); C to 2 Ru (×3); C to 1 Ru (×2); O to 2 Ru", "bonds_to_the_slab_Å": {"C1–Ru(s)": [1.92, 2.01, 2.53], "C2–Ru(s)": [2.07, 2.31], "C3–Ru(s)": [2.08], "C4–Ru(s)": [1.98, 2.02, 2.19], "C5–Ru(s)": [2.26, 2.26], "C6–Ru(s)": [2.25], "C8–Ru(s)": [2.01, 2.13], "O9–Ru(s)": [2.17, 2.19]}, "own_bonds_Å": {"C1–C2": 1.4, "C2–C3": 1.47, "C3–C4": 1.45, "C3–C5": 1.5, "C5–C6": 1.45, "C6–H7": 1.1, "C6–C8": 1.44, "C8–O9": 1.35}, "bader_charge_e": -2.1, "bader_charges_e": {"C1": -0.41, "C2": -0.24, "C3": -0.07, "C4": -0.45, "C5": -0.25, "C6": -0.07, "H7": 0.08, "C8": 0.31, "O9": -1.0}, "work_function_eV": {"clean": 5.2, "with_it": 5.16}, "d_band_centre_of_the_bonded_atoms_when_clean_eV": -1.38, "largest_move_of_a_slab_atom_Å": 0.27, "wavenumbers_cm-1": "207 237 263 291 356 362 394 398 425 455 480 498 549 560 606 671 705 819 881 1025 1037 1121 1151 1202 1256 1307 3012", "poses_and_their_eV_above_it_on_the_structures_mesh": [["C to 3 Ru (×2); C to 2 Ru (×3); C to 1 Ru (×2); O to 2 Ru", 0.0], ["C to 4 Ru (×2); C to 1 Ru (×3); C to 2 Ru (×2); O to 2 Ru", 0.03], ["C to 4 Ru; C to 2 Ru (×3); C to 1 Ru (×2); C to 3 Ru; O to 1 Ru", 0.04], ["C to 4 Ru; C to 2 Ru (×4); C to 1 Ru (×2); O to 2 Ru", 0.08], ["C to 4 Ru; C to 2 Ru; C to 1 Ru (×3); C to 3 Ru (×2); O to 2 Ru", 0.24]], "structure_Å": "C1 0.00 0.00 1.11; C2 1.36 -0.08 1.41; C3 1.90 -1.41 1.74; C4 3.27 -1.58 1.29; C5 0.91 -2.50 1.48; C6 1.20 -3.86 1.90; H7 1.91 -4.04 2.72; C8 0.48 -4.94 1.27; O9 0.58 -6.26 1.52; Ru(s) 1.84 1.20 -0.14; Ru(s) -0.90 1.32 0.05; Ru(s) -0.76 -1.64 0.22; Ru(s) 1.81 -1.52 -0.34; Ru(s) 4.13 -0.19 0.10; Ru(s) 4.11 -2.90 0.08; Ru(s) 1.79 -4.21 -0.24; Ru(s) -0.95 -4.26 0.02; Ru(s) 1.75 -6.90 -0.23; Ru(s) -0.89 -6.98 0.09"}, "run_times": ["a search for a fragment's poses with the learned potential PET-MAD (65 atoms): 500 s on 16 vCPUs (AMD EPYC).", "relaxations with a learned potential, and not DFT (65 atoms): 19 s on one shared H100.", "rev-vdW-DF2 relaxation of a slab, 6 runs (56 to 65 atoms): 27 to 166 s each on 16 vCPUs (AMD EPYC, Intel Xeon).", "rev-vdW-DF2 single point on a slab, with a search for lower electronic states, 4 runs (56 to 65 atoms): 19 to 638 s each on 16 vCPUs (AMD EPYC, Intel Xeon).", "r²SCAN+rVV10 single point on a slab, with a search for lower electronic states, 2 runs (56 to 65 atoms): 134 to 220 s each on 16 vCPUs (AMD EPYC).", "optB88-vdW single point on a slab, with a search for lower electronic states, 2 runs (56 to 65 atoms): 45 to 51 s each on 16 vCPUs (AMD EPYC).", "RPBE single point on a slab, with a search for lower electronic states, 2 runs (56 to 65 atoms): 48 to 65 s each on 16 vCPUs (AMD EPYC, Intel Xeon).", "rev-vdW-DF2 force constants of an adsorbate by finite differences in the DFT code, 2 runs (65 atoms): 319 to 371 s each on 16 vCPUs (AMD EPYC, Intel Xeon)."]}